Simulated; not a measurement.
{"formula": "Ca3AuSn3Ge2", "space_group": "P-62m", "property": "optical response and colour of a metal", "method": {"name": "r²SCAN", "program": "dft", "known_error": "In our tests on 21 metals, its reflectance near 633 nm missed the measured one by 4 percentage points in the median, but by 19 to 28 in copper, TiN and AuAl₂, and in an earlier test by 38 in VN."}, "notes": ["The spectrum is that of independent particles, without local fields or spin–orbit coupling. The free electrons' damping isn't calculated, but taken as 0.1 eV. The transitions between bands are smeared by 0.1 eV, and their lifetimes, which would smooth peaks and dips, are left out.", "A reflectance is a flat surface's at normal incidence, and the colour is that of its mirror reflection in daylight. They and ε are means over polarisations. The film is free-standing and has that mean ε, and the sunlight is AM1.5G. The sphere is far smaller than the wavelength, and a value for a range is a mean over photon energy. The dip is the lowest clear local minimum from 390 to 750 nm, and its place is only rough.", "The lowest plasmon is taken as the first energy at which ε₁ rises through zero with an ε₂ under 2, or under 5 if that zero is sharp. The strongest peak of energy loss can lie far higher. Over 8 eV ε₁ often grazes zero, so the plasmon can be many eV wide, and another zero could have counted. Its energy hasn't been tested against measurement."], "structure": {"cell": {"a": 7.598, "c": 4.433}, "sites": [["Ca", "3f", 0.4054, 0, 0], ["Au", "1a", 0, 0, 0], ["Sn", "3g", 0.7467, 0, 0.5], ["Ge", "2d", "1/3", "2/3", 0.5]], "relaxed_in": "r²SCAN", "starting_structure": "a calculated one from the Alexandria database"}, "values": {"unscreened_plasma_energy_of_free_electrons_eV": 4.58, "least_unscreened_plasma_energy_over_polarisations_eV": 4.08, "polarisation_of_plasmon_and_onset": "across c", "lowest_plasmon_eV": 12.91, "interband_onset_eV": null, "reflectance_percent": {"450 nm": 57, "550 nm": 56, "633 nm": 56, "650 nm": 56}, "permittivity_at_633_nm": {"ε1": -2.8, "ε2": 21}, "dip_in_reflectance": {"wavelength_nm": 700, "reflectance_percent": 54}, "interband_ε2": {"0.5 eV": 59, "0.75 eV": 44, "1 eV": 35, "1.25 eV": 28, "1.5 eV": 23, "2 eV": 21, "3 eV": 14, "5 eV": 6.3}, "plasmonic_quality_−ε1/ε2_at_633_nm": 0.13, "colour_CIELAB": {"L*": 79, "a*": 1, "b*": -1, "C*": 1}, "sunlight_absorbed_by_an_opaque_piece_percent": 40, "daylight_through_a_10_nm_film_percent": 22, "width_of_hyperbolic_range_eV": 0.0, "absorption_of_a_small_sphere_in_water_um2_per_um3": {"400 to 700 nm": 14, "700 to 1350 nm": 6.0}, "mean_interband_ε2_from_800_to_2500_nm": 36}, "ground_state": {"method": "r²SCAN", "program": "dft", "energy_above_hull_meV_per_atom": 69, "magnetic_order": "none"}, "notes_on_the_results": {"notes": ["The free electrons' plasma energy is 4.58 eV (4.8 across c and 4.1 along c). The plasmon is given for light polarised across c, where the crystal conducts best. With the transitions between bands, the lowest plasmon lies at 12.91 eV, where that polarisation's ε₁ rises through zero and ε₂, with the free electrons' part, is 0.40.", "For light polarised across c, the ε₂ of the transitions between bands is already over 1 at 0.3 eV, the lowest energy that is looked at, so no onset is given. A clear window, in which it stays under 1 just above the plasmon, is looked for only where the plasmon lies under 5 eV.", "At 633 nm, by axis, ε is −6.4 + 25i across c and 4.4 + 14i along c. Depending on the polarisation, it reflects 62% across c and 44% along c, a contrast of 19 points by the unrounded values.", "The absorption of a small sphere of it in water has no strong, clear peak between 0.5 and 5 eV, but rises to 100 μm² per μm³ by 5 eV. The sphere's plasmon needs ε₁ near −3.5 and a small ε₂.", "From 1.45 eV to 3.22 eV, ε₁ is negative for one polarisation and positive for another, and that is the widest of several such stretches. But to count as hyperbolic it has to be larger in size than ε₂ in both, and no such range is 0.05 eV wide. Within that stretch it comes nearest at 2.65 eV, where ε is −11 + 17i across c and 6.9 + 10i along c."]}, "run_times": {"this_property": ["r²SCAN single point with independent-particle optics (9 atoms, 360 k-points, 139 bands, k·p interpolation between the k-points): 2.0 min on 4 vCPUs (AMD EPYC)."]}}